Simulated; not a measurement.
{"formula": "HfRh5Al4", "space_group": "P4/mmm", "property": "orbital make-up of the electronic states", "method": {"name": "r²SCAN, with Löwdin's projections of the states", "program": "our DFT code", "known_error": "In our tests on 61 crystals, our DFT code and VASP agreed within 0.05 eV on a centre and 1 point on a share nine times in ten, but another choice of orbitals often changes a share by 10 to 60% of itself, and typically moves a centre by 0.1 eV, or by 0.3 for an early metal's d and 0.7 for a metal's p."}, "notes": ["Our DFT code projects the states on free atoms' orbitals, made orthogonal by Löwdin's method, and our own script averages over energy, so counts and shares are approximate.", "A shell's centre is the mean energy of the middle 80% of its filled states, over all its element's atoms, and its marks are the means around their 10% and 90% points. Its count includes its share of the bonds, so a formally empty shell has one too.", "Energies are from the Fermi level, and states are counted down to −12 eV, or −17 for Hf 5d and Al 3p. A shell may have gaps between its marks, so its centre is a mean and needn't be a level. Weight in a distant band can pull a mark far out, and the centre too.", "Densities of states are of both spins, and are converged to about 5%, except beside narrow peaks and in dips. Those at the Fermi level are averaged over about 0.1 eV, so beside a steep edge they take in its tail.", "The rest of the states lies in shells that aren't named, such as most elements' outer s, or in no orbital, as between the atoms. Most metals' empty p shells aren't projected on, so their neighbours' counts and shares take in part of that weight.", "These states are calculated without spin–orbit coupling, which would split Hf 5d."], "structure": {"cell": {"a": 2.968, "c": 15.874}, "sites": [["Hf", "1a", 0, 0, 0], ["Rh", "1d", 0.5, 0.5, 0.5], ["Rh", "2h", 0.5, 0.5, 0.1204], ["Rh", "2h", 0.5, 0.5, 0.3121], ["Al", "2g", 0, 0, 0.2137], ["Al", "2g", 0, 0, 0.4049]], "relaxed_in": "r²SCAN", "starting_structure": "a calculated one from the Alexandria database"}, "values": {"filled_shells": {"Hf 5d": {"electrons_per_atom": 2.9, "centre_eV": -2.82, "lower_mark_eV": -5.0, "upper_mark_eV": -0.5}, "Rh 4d": {"electrons_per_atom": 8.4, "centre_eV": -3.25, "lower_mark_eV": -5.5, "upper_mark_eV": -1.6}, "Al 3p": {"electrons_per_atom": 2.1, "centre_eV": -4.5, "lower_mark_eV": -7.8, "upper_mark_eV": -1.4}}, "states_at_the_fermi_level_per_eV_per_atom": 0.23, "mean_states_per_eV_per_atom_in_ranges_from_the_fermi_level": {"−1.5 to 0 eV": 0.34, "−0.3 to 0 eV": 0.21, "0 to 0.3 eV": 0.29, "0 to 1.5 eV": 0.44}, "shares_at_the_fermi_level_percent": {"Rh 4d": 49, "Hf 5d": 25, "Al 3p": 17, "the rest": 9}, "states_at_the_fermi_level_per_eV_per_atom_of_its_element": {"Hf 5d": 0.6, "Rh 4d": 0.23, "Al 3p": 0.097}}, "ground_state": {"method": "r²SCAN", "program": "our DFT code", "energy_above_hull_meV_per_atom": 27, "magnetic_order": "none"}, "notes_on_the_results": {"notes": ["Within 1.5 eV of the Fermi level the density of states, per eV and atom and averaged over about 0.1 eV, is highest (0.67) at the lower end of that range. Within 1.5 eV of the Fermi level it is lowest (0.20) at −0.10 eV."]}, "run_times": {"this_property": ["Our DFT code, r²SCAN single point with density of states (10 atoms, 432 k-points, 2,420-point k-mesh for the density of states): 13 s on 16 vCPUs (AMD EPYC)."]}}